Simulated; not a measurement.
{"material": "bilayer BaSbSe₂F", "family": "bilayers of layered halides, oxides and other crystals", "design": {"layer": "BaSbSe2F"}, "joint": "bilayer BaSbSe₂F", "method": "Two layers in vacuum, at 0 K, with their atoms and lattice relaxed in r²SCAN+rVV10 (PAW, 500 eV, and 700 eV for the lattice). They are also pressed up to 1.2 Å closer and relaxed again, and the lower minimum is kept. Stiffnesses are those between the layers' centres of mass, with each plane of atoms free to move as a whole, and that for shear is the mean of two directions. The parted layers keep the joint's lattice. Where a crystal has two unlike gaps that alternate, only one is calculated. Band gaps are found on a k-mesh, where any spin–orbit shift is r²SCAN's, and any shift to HSE06 is interpolated from a mesh that may be coarser. Energies and forces have no spin–orbit coupling or dipole correction. No other stacking, magnetic order or charge-density wave is sought.", "check_against_measurements": {"summary": "The gap was compared with those of 43 bulk crystals (Crystallography Open Database), 36 of them with halogens outermost. On the 40 that gave a value it was 0.02 Å too wide on average, and 0.11 Å off in a change between two of them, against 1.0 Å for predicting none. Only three had gaps under 2 Å, which came out about 0.16 Å too narrow, and without them the error is 0.09 Å against 0.46. All but one had at most 8 atoms in a layer's cell, as only half of the list does. The comparison leaves out hydroxides, which are unchecked, and five layers with pnictogens outermost that had been compared earlier, one of which was 1.1 Å wider than its bulk crystal. The stiffnesses were compared with 13 crystals' each, nearly all from a bulk crystal's elastic constants or vibrations, which needn't be a bilayer's. A change in the shear stiffness was off by a factor of 2.3, against 2.7 for predicting none, and one in the normal stiffness by a factor of 2.6, which is no better than predicting none. Without that same pnictogen the factors are 1.5 and 1.9. The work of separation is unchecked.", "properties": {"gap between the layers": {"bar": "met", "least_change_taken_as_resolved": "0.35 Å"}}, "failed": {"normal stiffness": "an error in a change of 0.96 in the logarithm, against a bar of 0.25 and 0.88 for predicting no change"}}, "start": "The layers began as they lie in a measured crystal, of space group 2 (the Crystallography Open Database's entry 1101163; Kabbour and Cario, Inorganic Chemistry, 2006). Their gap began at 3.16 Å. Once relaxed, they were pressed 1.1 Å closer and relaxed again, which led to the same energy, within 0.002 J/m².", "spins": "The calculation has no spin polarisation.", "k_mesh": [12, 9], "values": {"normal_stiffness_GPa_per_nm": 37.9, "breathing_mode_per_cm": 16.7, "breathing_mode_share_of_rigid_motion": 0.87, "shear_stiffness_GPa_per_nm": 13.1, "shear_modes_per_cm": [8.8, 10.3], "gap_between_outermost_nuclei_angstrom": 3.235, "nearest_atoms": "Se–Sb", "nearest_distance_angstrom": 3.67, "work_of_separation_J_per_m2": 0.335, "rigid_pull_angstrom_and_J_per_m2": [[-0.3605, 0.0599], [-0.1805, 0.0127], [-0.0005, 0.0], [0.1795, 0.0089], [0.3595, 0.0303], [0.5395, 0.0578], [0.7195, 0.0873], [0.8995, 0.1163], [1.0795, 0.1435]], "one_layer_as_it_lies_in_the_joint": {"method": "HSE06 plus r²SCAN's spin–orbit shift", "band_gap_eV": 2.05}, "bilayer": {"method": "r²SCAN+rVV10, as HSE06 gave no result, plus r²SCAN's spin–orbit shift", "band_gap_eV": 1.41}}, "structure_before_relaxing": {"lattice_angstrom": [[6.194, 0.0, 0.0], [-6.1741, 6.331, 0.0], [0.0, 0.0, 38.88]], "symbols": ["Ba", "Se", "Ba", "Se", "Ba", "F", "Se", "F", "F", "F", "Ba", "Sb", "Se", "Sb", "Se", "Se", "Se", "Se", "Sb", "Sb", "Ba", "Se", "Ba", "Se", "Ba", "F", "Se", "F", "F", "F", "Ba", "Sb", "Se", "Sb", "Se", "Se", "Se", "Se", "Sb", "Sb"], "positions_angstrom": [[-1.527, 3.195, 14.078], [1.565, 3.129, 15.315], [-4.613, 6.311, 14.063], [4.662, 0.052, 15.29], [4.633, 0.02, 11.107], [-3.083, 4.73, 12.562], [-1.376, 3.543, 17.859], [3.103, 1.601, 12.608], [-0.001, 1.581, 12.607], [0.02, 4.75, 12.563], [1.547, 3.136, 11.092], [1.267, 3.519, 17.752], [-4.502, 6.104, 17.7], [-1.855, 6.11, 17.74], [4.521, 0.226, 7.47], [-1.545, 3.202, 9.856], [-4.642, 6.279, 9.88], [1.396, 2.788, 7.311], [1.875, 0.221, 7.43], [-1.248, 2.812, 7.418], [3.507, 2.077, 27.788], [0.405, 2.011, 29.024], [0.421, 5.193, 27.773], [-2.672, 5.265, 29.0], [-2.701, 5.233, 24.817], [1.951, 3.612, 26.272], [3.658, 2.425, 31.569], [1.943, 0.483, 26.318], [5.034, 0.463, 26.317], [-1.139, 3.632, 26.273], [0.387, 2.018, 24.802], [0.108, 2.401, 31.462], [0.533, 4.987, 31.41], [-3.015, 4.992, 31.45], [-2.813, 5.44, 21.18], [3.489, 2.084, 23.565], [0.392, 5.161, 23.59], [0.236, 1.67, 21.021], [0.735, 5.434, 21.14], [3.787, 1.694, 21.128]], "layer": [0, 0, 0, 0, 0, 0, 0, 0, 0, 0, 0, 0, 0, 0, 0, 0, 0, 0, 0, 0, 1, 1, 1, 1, 1, 1, 1, 1, 1, 1, 1, 1, 1, 1, 1, 1, 1, 1, 1, 1]}, "structure": {"lattice_angstrom": [[6.2283, -0.0049, 0.0], [-6.2132, 6.3298, 0.0], [0.0, 0.0, 38.88]], "symbols": ["Ba", "Se", "Ba", "Se", "Ba", "F", "Se", "F", "F", "F", "Ba", "Sb", "Se", "Sb", "Se", "Se", "Se", "Se", "Sb", "Sb", "Ba", "Se", "Ba", "Se", "Ba", "F", "Se", "F", "F", "F", "Ba", "Sb", "Se", "Sb", "Se", "Se", "Se", "Se", "Sb", "Sb"], "positions_angstrom": [[-1.559, 3.221, 14.053], [1.554, 3.144, 15.258], [-4.664, 6.336, 14.039], [4.669, 0.072, 15.248], [4.63, 0.053, 11.103], [-3.125, 4.761, 12.552], [-1.412, 3.536, 17.823], [3.091, 1.631, 12.598], [-0.024, 1.602, 12.597], [-0.014, 4.788, 12.554], [1.522, 3.172, 11.101], [1.243, 3.516, 17.718], [-4.552, 6.115, 17.678], [-1.891, 6.113, 17.717], [4.452, 0.36, 7.295], [-1.593, 3.23, 9.904], [-4.698, 6.33, 9.908], [1.341, 2.86, 7.29], [1.805, 0.288, 7.436], [-1.307, 2.936, 7.433], [3.556, 2.032, 27.779], [0.443, 1.979, 28.976], [0.448, 5.152, 27.778], [-2.665, 5.209, 28.973], [-2.7, 5.203, 24.841], [1.987, 3.573, 26.283], [3.737, 2.345, 31.59], [1.975, 0.449, 26.329], [5.092, 0.416, 26.327], [-1.126, 3.607, 26.284], [0.409, 1.988, 24.828], [0.157, 2.273, 31.447], [0.626, 4.845, 31.586], [-2.955, 4.921, 31.444], [-2.811, 5.424, 21.202], [3.524, 2.061, 23.622], [0.408, 5.132, 23.633], [0.262, 1.673, 21.058], [0.756, 5.421, 21.163], [3.835, 1.688, 21.163]], "layer": [0, 0, 0, 0, 0, 0, 0, 0, 0, 0, 0, 0, 0, 0, 0, 0, 0, 0, 0, 0, 1, 1, 1, 1, 1, 1, 1, 1, 1, 1, 1, 1, 1, 1, 1, 1, 1, 1, 1, 1]}, "run_times": ["r²SCAN+rVV10 relaxation of the lattice in the DFT code, 2 runs (40 atoms): 2,184 to 2,730 s each on 16 vCPUs (AMD EPYC, Intel Xeon).", "r²SCAN+rVV10 relaxation, 3 runs (20 to 40 atoms): 162 to 1,694 s each on 16 vCPUs (AMD EPYC).", "r²SCAN+rVV10 single points, 27 runs (40 atoms): 234 to 2,347 s each on 16 vCPUs (AMD EPYC, Intel Xeon).", "r²SCAN+rVV10 band edges, 4 runs (20 to 40 atoms): 51 to 438 s each on 16 vCPUs (AMD EPYC, Intel Xeon).", "r²SCAN spin–orbit band edges, 2 runs (20 to 40 atoms): 758 to 5,522 s each on 60 vCPUs (AMD EPYC, Intel Xeon).", "HSE06 band edges (20 atoms): 854 s on 16 vCPUs (AMD EPYC).", "a step, with no result as it passed its time limit: 28,804 s on 16 vCPUs (AMD EPYC)."]}